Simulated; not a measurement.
{"formula": "WO3", "space_group": "P2_1/c", "property": "a dopant's or impurity's charge states, levels and formation energy", "of": {"defect": "interstitial Pt"}, "series": ["Guests between the atoms in WO3 (P2_1/c)", "Pt between the atoms in different crystals"], "results": {"r²SCAN": {"method": {"name": "r²SCAN supercell at one k-point, searched from several starting structures in PBEsol, corrected for its size, and set against HSE06's band edges, with the energies of the states that are stable or nearly so from a larger supercell of 160 atoms", "program": "VASP 6.6.1 for the supercells and the alignment of the band edges, and our DFT code for the host's permittivities, gap in HSE06 and competing phases, with our own scripts for the search, the relaxations and the size correction", "known_error": "As it's run here, against 10 measured levels of interstitials (all in Si or Ge), this method was 0.08 eV off on average, or 7% of the gap (18% at worst), where guessing mid-gap is 27% off. Any that it didn't find in the gap (2) count as at its edge. That passed our mark. As it's run here, against 33 measured levels of 4d and 5d metals on a site (21 in Si or Ge), this method was 0.18 eV off on average, or 14% of the gap (35% at worst), and mostly too high, where guessing mid-gap is 26% off. Any that it didn't find in the gap (5) count as at its edge. That passed our mark. The tests of the method as it's run here weren't blind: the calculation, and our rules for which values count, were refined after results on those cases had been seen, though nothing was fitted to them. Formation energies were checked only for 8 interstitial 3d metals in Si, and were 0.43 eV (16%) from measured ones on average, and mostly too low.", "formation_energies": "They are VASP's, all lowered by 0.10 eV, which is our DFT code's difference from it on single points at a charge of +4, each with its own elements. That is because VASP's PAW files here are lighter."}, "values": {"host_band_gap_in_HSE06_eV": 3.1, "stable_charges": [6, 5, 4, 2], "further_charges_may_be_stable": true, "transition_levels": [{"charges": "+6/+5", "above_valence_band_eV": 0.46, "below_conduction_band_eV": 2.65}, {"charges": "+5/+4", "above_valence_band_eV": 0.51, "below_conduction_band_eV": 2.59}, {"charges": "+4/+2", "above_valence_band_eV": 2.07, "below_conduction_band_eV": 1.03}], "formation_energy_with_fermi_level_at_valence_band_top_eV": {"+6": -7.51, "+5": -7.05, "+4": -6.54, "+2": -2.4}, "formation_energy_with_fermi_level_in_mid_gap_eV": -0.33, "growth_for_these_energies": {"favours_the_defect": "most", "chemical_potentials_from_elements_at_0_K_eV": {"Pt": 0.0}, "in_equilibrium_with": ["elemental Pt"]}, "unpaired_electrons": {"+6": 2, "+5": 1, "+4": 0, "+2": 0}}, "bader_charges": {"method": "Bader's partition of r²SCAN's density in our DFT code, on VASP's structures and spins, in units of e. They are usually much smaller than formal charges.", "by_the_cell's_charge": {"+6": {"guest": 1.87, "nearest_neighbours": [{"element": "O", "count": 6, "mean_charge": -0.93, "in_the_perfect_crystal": -1.06}]}, "+5": {"guest": 1.76, "nearest_neighbours": [{"element": "O", "count": 6, "mean_charge": -0.98, "in_the_perfect_crystal": -1.06}]}, "+4": {"guest": 1.62, "nearest_neighbours": [{"element": "O", "count": 6, "mean_charge": -1.03, "in_the_perfect_crystal": -1.06}]}, "+2": {"guest": 0.92, "nearest_neighbours": [{"element": "O", "count": 4, "mean_charge": -1.05, "in_the_perfect_crystal": -1.05}]}}}, "second_code": {"method": "Our DFT code repeated the stable states in r²SCAN as single points on VASP's structures and spins, with its own PAW files and its own energies of the elements. It then searched each for a lower electronic state, with the spin free and the atoms held. The structures, the band edges, any change in a larger supercell and any hydrogen-like estimate are taken from the first calculation, so those aren't checked.", "levels_above_valence_band": {"(+6/+5)": {"VASP_eV": 0.46, "dft_eV": 0.5, "difference_as_percent_of_the_gap": 1.3}, "(+5/+4)": {"VASP_eV": 0.51, "dft_eV": 0.53, "difference_as_percent_of_the_gap": 0.7}, "(+4/+2)": {"VASP_eV": 2.07, "dft_eV": 2.06, "difference_as_percent_of_the_gap": -0.3}}, "formation_energy_from_the_elements_in_mid_gap": {"VASP_eV": -0.23, "dft_eV": -0.33, "difference_as_percent": -45.6}, "search_by_charge": {"+6": "It found no state more than 0.05 eV lower.", "+5": "It found no state more than 0.05 eV lower.", "+4": "It found no state more than 0.05 eV lower.", "+2": "It found no state more than 0.05 eV lower."}}, "g0w0": {"method": "Our DFT code ran G₀W₀ from r²SCAN, without spin–orbit coupling, on the host's own cell, with a k-mesh of 3×3×2, and on the defect's closed shells, with the supercell's 64 sites and one k-point. A closed shell's quasiparticle gives the level with the atoms held, and our own code corrects that for the cell's size, taking its charge as a point. VASP's energy of the relaxation that follows is added where an electron leaves, and subtracted where one arrives. A level that takes several electrons at once is the mean of its steps. These levels weren't converged in the cell's size or checked against measurements, and a d or f level can depend strongly on the functional from which G₀W₀ starts.", "host's_gap_eV": 3.21, "levels": {"(+5/+4)": {"r²SCAN's_level_as_percent_of_HSE06's_gap": 16, "G₀W₀'s_level_above_its_valence_band_eV": 0.03, "as_percent_of_its_gap": 1, "steps": [{"from_charge": 4, "to_charge": 5, "G₀W₀'s_level_with_the_atoms_held_eV": -0.32, "change_in_a_larger_supercell_eV": -0.33}]}}}}, "HSE06": {"method": {"name": "HSE06 supercell at one k-point, with the atoms relaxed from where r²SCAN left them after a search in PBEsol, and corrected for its size, with r²SCAN's changes of energy in a larger supercell of 160 atoms", "program": "Our DFT code, after the semilocal runs in VASP 6.6.1, with our own scripts for the search, the relaxations and the size correction", "known_error": "As it's run here, against 9 measured levels of interstitials (all in Si or Ge), this method was 0.13 eV off on average, or 12% of the gap (28% at worst), where guessing mid-gap is 26% off. Any that it didn't find in the gap (2) count as at its edge. That missed our pass mark, since it lacked over a fifth of the levels. It gave no value for 1 more. As it's run here, against 33 measured levels of 4d and 5d metals on a site (21 in Si or Ge), this method was 0.12 eV off on average, or 10% of the gap (32% at worst), and mostly too high, where guessing mid-gap is 26% off. Any that it didn't find in the gap (6) count as at its edge. That passed our mark. The tests of the method as it's run here weren't blind: the calculation, and our rules for which values count, were refined after results on those cases had been seen, though nothing was fitted to them."}, "values": {"host_band_gap_eV": 3.17, "stable_charges": null, "transition_levels": [{"charges": "+6/+5", "above_valence_band_eV": 0.3, "below_conduction_band_eV": 2.86}, {"charges": "+5/+4", "above_valence_band_eV": 0.45, "below_conduction_band_eV": 2.71}, {"charges": "+4/+2", "above_valence_band_eV": 1.87, "below_conduction_band_eV": 1.29}, {"charges": "+2/+1", "above_valence_band_eV": null, "below_conduction_band_eV": null}, {"charges": "+1/0", "above_valence_band_eV": null, "below_conduction_band_eV": null}], "capture_of_a_carrier": {"charge_before": 5, "captures": "electron", "zero_phonon_line_eV": 2.71, "relaxation_energy_eV": 0.98, "mean_phonon_energy_meV": 47, "huang_rhys_factor": null, "classical_barrier_to_nonradiative_capture_eV": 0.77, "emission_peak_if_radiative_eV": 1.73, "emission_width_at_300_K_eV": 0.59}}}, "DD-RSH-CAM": {"method": {"name": "DD-RSH-CAM supercell at one k-point, with the atoms relaxed from where r²SCAN left them after a search in PBEsol, and corrected for its size, with r²SCAN's changes of energy in a larger supercell of 160 atoms", "program": "Our DFT code, after the semilocal runs in VASP 6.6.1, with our own scripts for the search, the relaxations and the size correction", "known_error": "As it's run here, against 9 measured levels of interstitials (all in Si or Ge), this method was 0.23 eV off on average, or 20% of the gap (54% at worst), and mostly too high, where guessing mid-gap is 26% off. Any that it didn't find in the gap (2) count as at its edge. That missed our pass mark, since it lacked over a fifth of the levels. It gave no value for 1 more. As it's run here, against 31 measured levels of 4d and 5d metals on a site (21 in Si or Ge), this method was 0.17 eV off on average, or 13% of the gap (32% at worst), and mostly too high, where guessing mid-gap is 25% off. Any that it didn't find in the gap (6) count as at its edge. That passed our mark. It gave no value for 2 more. The tests of the method as it's run here weren't blind: the calculation, and our rules for which values count, were refined after results on those cases had been seen, though nothing was fitted to them."}, "values": {"host_band_gap_eV": 3.86, "stable_charges": null, "transition_levels": [{"charges": "+6/+5", "above_valence_band_eV": 0.95, "below_conduction_band_eV": 2.91}, {"charges": "+5/+4", "above_valence_band_eV": 1.22, "below_conduction_band_eV": 2.64}, {"charges": "+4/+2", "above_valence_band_eV": 2.16, "below_conduction_band_eV": 1.7}, {"charges": "+2/+1", "above_valence_band_eV": null, "below_conduction_band_eV": null}, {"charges": "+1/0", "above_valence_band_eV": null, "below_conduction_band_eV": null}], "capture_of_a_carrier": {"charge_before": 5, "captures": "electron", "zero_phonon_line_eV": 2.64, "relaxation_energy_eV": 1.18, "mean_phonon_energy_meV": 47, "huang_rhys_factor": null, "classical_barrier_to_nonradiative_capture_eV": 0.45, "emission_peak_if_radiative_eV": 1.46, "emission_width_at_300_K_eV": 0.65}}}}, "formation_energy_from_the_elements_in_mid_gap": {"about": "The guest comes from its element at 0 K, and any atom that it replaces returns to its own, so no compound limits their chemical potentials. The Fermi level is in the middle of HSE06's gap, and each method has its own lowest charge there. The elements have r²SCAN's structures and magnetic orders in each method, but for weak moments and moves worth under 0.05 eV, and any change that r²SCAN found in a larger supercell is added in each. Unless it's noted otherwise, the r²SCAN and rev-vdW-DF2 values are VASP's, shifted by our DFT code's difference from it on single points in r²SCAN. The HSE06 value comes from the same code and supercells as its levels, with no dispersion forces. The rev-vdW-DF2 value comes from single points in VASP on r²SCAN's structures and spins, at each charge within 0.5 eV of the lowest in r²SCAN. HSE06's and rev-vdW-DF2's formation energies haven't been checked against measurements.", "r²SCAN": {"program": "VASP, shifted towards our DFT code", "charge": 4, "energy_eV": -0.33}, "HSE06": {"no_value": "It isn't settled in this method."}, "rev-vdW-DF2": {"program": "VASP, shifted towards our DFT code", "charge": 4, "energy_eV": -0.47}, "agreement": {"on_the_sign": "they agree", "spread_eV": 0.14, "spread_as_percent_of_the_mean_size": 35}}, "explaining_quantities": {"about": "These are for the first supercell, and the charges that came out stable, except those whose energy is only an estimate. Each functional relaxes from the last one's structure, and stops once it's predicted to gain under 8 meV more (16 in r²SCAN, after its first step), so distances may be a few hundredths of an Å off its own minimum, or still the last one's. One k-point can split bonds that should be equal, by as much as 6% for a soft centre in a narrow gap, and so a splitting of that size doesn't show a real distortion. A guest's move off its site may be false too. Orbitals are Kohn–Sham ones at the supercell's one k-point, which misses the band edges, and count from that functional's own valence-band top with no correction for the cell's charge, so they aren't transition levels. The nearest atoms needn't all be bonded.", "host_band_edges_on_r²SCAN's_structure_with_the_mean_potentials_aligned": {"r²SCAN": {"valence_band_top_eV": 0.0, "conduction_band_bottom_eV": 2.1}, "HSE06": {"valence_band_top_eV": -0.67, "conduction_band_bottom_eV": 2.43}}, "host_static_permittivity_in_r²SCAN_principal_values": [10.3, 37.6, 60.6], "r²SCAN": {"moments_and_shares": "within VASP's atomic spheres", "by_charge": {"+6": {"nearest_atoms_Å": {"O": [1.95, 1.97, 1.97, 1.99, 2.0, 2.07]}, "largest_move_of_a_host_atom_Å": 0.52, "the_cell's_moment_μB": 2, "moment_on_the_guest_μB": 0.45, "highest_filled_orbital": {"eV": 0.13, "percent_on_the_guest": 11}, "lowest_empty_orbital": {"eV": 0.61, "percent_on_the_guest": 28}}, "+5": {"nearest_atoms_Å": {"O": [1.97, 1.98, 1.98, 1.99, 2.08, 2.13]}, "largest_move_of_a_host_atom_Å": 0.44, "the_cell's_moment_μB": 1, "moment_on_the_guest_μB": 0.21, "highest_filled_orbital": {"eV": 0.15, "percent_on_the_guest": 18}, "lowest_empty_orbital": {"eV": 0.92, "percent_on_the_guest": 26}}, "+4": {"nearest_atoms_Å": {"O": [1.99, 1.99, 2.01, 2.09, 2.11, 2.11]}, "largest_move_of_a_host_atom_Å": 0.37, "the_cell's_moment_μB": 0, "highest_filled_orbital": {"eV": 0.19, "percent_on_the_guest": 23}, "lowest_empty_orbital": {"eV": 2.13, "percent_on_the_guest": 4}}, "+2": {"nearest_atoms_Å": {"O": [1.98, 1.98, 2.03, 2.04]}, "largest_move_of_a_host_atom_Å": 0.33, "the_cell's_moment_μB": 0, "highest_filled_orbital": {"eV": 0.87, "percent_on_the_guest": 65}, "lowest_empty_orbital": {"eV": 2.4, "percent_on_the_guest": 4}}}}, "HSE06": {"moments_and_shares": "Hirshfeld's and Voronoi's, in our DFT code", "by_charge": {"+6": {"is_settled": false, "nearest_atoms_Å": {"O": [1.95, 1.95, 1.97, 1.97, 1.98, 2.06]}, "largest_move_of_a_host_atom_Å": 0.56, "the_cell's_moment_μB": 2, "moment_on_the_guest_μB": 0.32, "highest_filled_orbital": {"eV": 0.1, "percent_on_the_guest": 6}, "lowest_empty_orbital": {"eV": 1.9, "percent_on_the_guest": 16}}, "+5": {"is_settled": false, "nearest_atoms_Å": {"O": [1.95, 1.96, 1.97, 1.97, 2.07, 2.11]}, "largest_move_of_a_host_atom_Å": 0.53, "the_cell's_moment_μB": 1, "moment_on_the_guest_μB": 0.16, "highest_filled_orbital": {"eV": 0.13, "percent_on_the_guest": 8}, "lowest_empty_orbital": {"eV": 2.28, "percent_on_the_guest": 14}}, "+4": {"is_settled": false, "nearest_atoms_Å": {"O": [1.96, 1.96, 1.96, 2.09, 2.1, 2.11]}, "largest_move_of_a_host_atom_Å": 0.43, "the_cell's_moment_μB": 0, "highest_filled_orbital": {"eV": 0.15, "percent_on_the_guest": 11}, "lowest_empty_orbital": {"eV": 3.18, "percent_on_the_guest": 2}}, "+2": {"is_settled": false, "nearest_atoms_Å": {"O": [1.97, 1.98, 2.01, 2.02]}, "largest_move_of_a_host_atom_Å": 0.33, "the_cell's_moment_μB": 0, "highest_filled_orbital": {"eV": 0.72, "percent_on_the_guest": 55}, "lowest_empty_orbital": {"eV": 3.48, "percent_on_the_guest": 3}}}}, "DD-RSH-CAM": {"moments_and_shares": "Hirshfeld's and Voronoi's, in our DFT code", "by_charge": {"+6": {"is_settled": false, "nearest_atoms_Å": {"O": [1.92, 1.93, 1.96, 2.02, 2.05, 2.05]}, "largest_move_of_a_host_atom_Å": 0.62, "the_cell's_moment_μB": 2, "moment_on_the_guest_μB": 0.11, "highest_filled_orbital": {"eV": -0.03, "percent_on_the_guest": 5}, "lowest_empty_orbital": {"eV": 3.68, "percent_on_the_guest": 5}}, "+5": {"is_settled": false, "nearest_atoms_Å": {"O": [1.94, 1.94, 1.94, 2.02, 2.08, 2.12]}, "largest_move_of_a_host_atom_Å": 0.57, "the_cell's_moment_μB": 1, "moment_on_the_guest_μB": 0.06, "highest_filled_orbital": {"eV": 0.06, "percent_on_the_guest": 3}, "lowest_empty_orbital": {"eV": 4.01, "percent_on_the_guest": 3}}, "+4": {"is_settled": false, "nearest_atoms_Å": {"O": [1.94, 1.94, 1.95, 2.09, 2.12, 2.13]}, "largest_move_of_a_host_atom_Å": 0.49, "the_cell's_moment_μB": 0, "highest_filled_orbital": {"eV": 0.06, "percent_on_the_guest": 3}, "lowest_empty_orbital": {"eV": 3.91, "percent_on_the_guest": 2}}, "+2": {"is_settled": false, "nearest_atoms_Å": {"O": [1.97, 1.97, 1.99, 1.99]}, "largest_move_of_a_host_atom_Å": 0.32, "the_cell's_moment_μB": 0, "highest_filled_orbital": {"eV": 0.53, "percent_on_the_guest": 57}, "lowest_empty_orbital": {"eV": 4.23, "percent_on_the_guest": 3}}}}}, "structure": {"host": {"relaxed_in": "r²SCAN", "relaxed_by": "our DFT code", "cell": {"a": 5.285, "b": 5.195, "c": 7.74, "beta": 91.36}, "sites": [["W", "4e", 0.2458, 0.2352, 0.2141], ["O", "4e", 0.0393, 0.5369, 0.2825], ["O", "4e", 0.2482, 0.1853, 0.494], ["O", "4e", 0.469, 0.5314, 0.7175]], "starting_structure": "a calculated one from the Materials Project"}, "defect_in_r²SCAN": {"supercell_vectors_Å": [[0.0, -10.39, 0.0], [10.571, 0.0, 0.012], [5.093, -5.195, 7.743]], "the_16_nearest_atoms_from_the_guest_by_charge_Å": {"+6": [["O", 0.67, -1.79, -0.4], ["O", -0.87, 1.45, 1.0], ["O", -1.84, -0.51, -0.5], ["O", -0.43, -0.92, 1.71], ["O", -0.2, 0.92, -1.77], ["O", 1.61, 0.91, 0.94], ["W", -2.19, -0.02, 1.85], ["W", 0.72, 2.76, 1.24], ["W", -2.1, -0.03, -2.36], ["O", 2.18, -1.56, 1.69], ["O", 0.83, 3.05, -0.47], ["O", -0.7, -1.45, -2.77], ["W", 0.65, -2.82, 1.53], ["O", 2.25, 1.38, -2.2], ["O", 3.45, -0.38, -0.46], ["O", 1.99, -1.21, -2.72]], "+5": [["O", -0.63, -1.8, 0.49], ["O", 0.44, -0.92, -1.69], ["O", 1.85, -0.48, 0.49], ["O", 0.91, 1.46, -1.01], ["O", -1.6, 0.92, -0.96], ["O", 0.24, 0.98, 1.87], ["W", 2.23, -0.07, -1.82], ["O", -2.19, -1.56, -1.56], ["W", -0.55, 2.79, -1.24], ["W", 2.12, -0.01, 2.35], ["O", -0.71, 3.05, 0.47], ["W", -0.81, -2.69, -1.54], ["O", 0.76, -1.46, 2.78], ["O", -3.42, -0.29, 0.48], ["O", -2.27, 1.51, 2.18], ["O", -1.96, -1.12, 2.71]], "+4": [["O", -0.42, 0.97, 1.69], ["O", -1.85, 0.53, -0.51], ["O", -0.91, -1.47, 1.01], ["O", 1.6, -0.91, 1.0], ["O", 0.65, 1.96, -0.42], ["O", -0.26, -0.97, -1.86], ["W", -2.19, 0.02, 1.81], ["W", 0.67, -2.73, 1.23], ["W", -2.07, 0.06, -2.33], ["W", 0.6, 2.8, 1.28], ["O", 0.78, -3.04, -0.48], ["O", 2.18, 1.58, 1.75], ["O", -0.74, 1.48, -2.8], ["O", 2.26, -1.43, -2.15], ["O", 3.39, 0.39, -0.45], ["O", 1.97, 1.22, -2.71]], "+2": [["O", 0.33, 0.28, -1.93], ["O", -0.31, -0.33, 1.93], ["O", 1.29, -1.57, 0.05], ["O", -1.31, 1.56, -0.02], ["W", -1.44, 1.3, -1.87], ["W", 1.47, -1.35, 1.91], ["W", -1.31, 1.33, 2.3], ["W", 1.33, -1.39, -2.28], ["O", -2.41, -0.21, -1.82], ["O", 2.42, 0.17, 1.84], ["O", 0.18, 2.33, 2.19], ["O", -0.17, -2.38, -2.16], ["O", -2.87, 0.23, 1.72], ["O", 2.88, -0.28, -1.7], ["O", -0.2, 2.82, -2.21], ["O", 0.22, -2.87, 2.23]]}}}, "notes": {"on all the methods": ["Charges from +6 to +2 were calculated, in a supercell of 64 atoms whose images lie 10.4 Å apart. There, at one mean-value k-point, away from Γ, VASP relaxed 142 defect structures with PBEsol, and then, with r²SCAN, the best at each charge that the defect held. A relaxation stops, often at its first step in the second functional, once it is predicted to gain under 4 meV more in the first or 8 meV in the second (16 after its first step), and that gain is counted. One that runs out of steps may have up to 50 meV left. The size correction (after Kumagai and Oba) uses a static permittivity of 10 to 61 by axis. Of the structures in PBEsol, 96 began from random places, at charges of +6, +5, +4 and +2, and 13 of these came to no usable end. An earlier best structure at each such charge was also relaxed further in PBEsol, towards a tolerance of 0.2 meV. Where PBEsol left other forms near the best there, the lowest few were relaxed in r²SCAN too. Last, four in PBEsol began from the best structure of a nearby charge. That stage, with its finds carried to nearby charges, lowered the first supercell's own state by 0.18 eV at +5, 0.09 eV at +4 and 0.26 eV at +2.", "Only its likeliest places and some random ones were calculated, so a lower one may have been missed.", "A guest that takes a host atom's site, and leaves that atom between the others, can count as this defect too, but the search often misses such forms. The values aren't compared with those of the two as separate defects, which may cost less.", "Only the nearest neighbours are listed, so longer bonds may be left out.", "Every value leaves out spin–orbit coupling, which in r²SCAN narrows the host's gap by 0.05 eV (2%). It is strong in the 5d shell of Pt, so any level or spin that involves that shell is less sure.", "The host was relaxed with its symmetry kept. On a coarser k-mesh that both codes took, VASP's gap with the supercell's PAW files differs from our DFT code's in HSE06 by −0.182 eV (−5.9%), and in DD-RSH-CAM by −0.275 eV (−7.0%). The conduction-band bottom is set by our DFT code's gap, so depths below it from VASP's cells would change by as much against VASP's own.", "DD-RSH-CAM's share of exact exchange comes from the electronic permittivity in r²SCAN, and wasn't made self-consistent. Fitted to the screening in the random-phase approximation on r²SCAN's bands, its inverse range is 1.33 Å⁻¹.", "The search can still miss a lower structure. In 91 settled defects of a random sample, twelve further random starting structures at each charge that they held lowered the least energy at some Fermi level by over 0.1 eV in 11, in r²SCAN's first supercell. The median of those falls was 0.4 eV (17% of the gap), and the largest 1.9 eV. Counting unstable charges too, 27 of 424 states fell by over 0.1 eV. This record's search had one more round than was tested there, and how often that still misses a structure wasn't measured.", "At a charge of +5, +4 and +2, the search's last stage replaced its earlier state, for a gain of under 0.5 eV. That earlier state could still be the lower in a larger supercell or a hybrid.", "To scale any error here, 0.1 eV is 3.2% of this crystal's gap in HSE06. The tests and other runs of ours that the methods' notes cite mostly used earlier builds of the programs."], "on r²SCAN": ["Aligned by the mean electrostatic potential, HSE06's valence-band top lies 0.67 eV below r²SCAN's, and its conduction-band bottom 0.33 eV above r²SCAN's, whose gap is 2.10 eV with the supercell's settings. Unless it is said below, a deep level stays put while those edges move, so its depth changes by that edge's shift.", "With r²SCAN, VASP also relaxed the states that are stable or nearly so in a larger supercell, of 160 atoms whose images lie 13.9 Å apart, and corrected them likewise. That changed their energies by +0.58 eV at +6, +0.45 eV at +5, +0.12 eV at +4, −0.01 eV at +3, +0.14 eV at +3 with the electron trapped and −0.01 eV at +2. The results include those changes, while the structures and the relaxation that follows a capture are the first cell's. Any other charge takes the change of the nearest one that was repeated without a trapped carrier. Counting from the valence-band top, the first cell alone gave (+6/+5) at 0.59 eV; (+5/+4) at 0.84 eV; (+4/+2) at 2.13 eV; (+2/+1) not settled; (+1/0) not settled. A still larger cell might move (+6/+5), (+5/+4) and the formation energy by up to as much again, either way.", "The level (+4/+2) takes more than one electron at once (negative U), and there the charge +3 lies 0.12 eV higher with its electron self-trapped (and its self-interaction taken out). It isn't known whether the defect can turn negative.", "At a charge of +4, it has 6 O at 1.99 to 2.11 Å. At a charge of +5, with one unpaired electron and 55% of the atoms' spin on one O, it has 6 O at 1.97 to 2.13 Å. At a charge of +2, it has 4 O at 1.98 to 2.04 Å. At a charge of +6, with two unpaired electrons and 68% of the atoms' spin on two O and one Pt, it has 6 O at 1.95 to 2.07 Å.", "The following capture's numbers are only for information, and aren't settled, since one of its two states is never stable. At a charge of +3 the defect can capture a hole from the valence-band top, which frees 2.19 eV. The atoms then move, by 3.5 amu^½ Å in mass-weighted distance, and give 1.35 eV to phonons, so the emission peaks at 0.84 eV. Of that relaxation, 0.48 eV is the correction for the cell's size, mostly for the ions' polarisation beyond it. The motion and its forces are only those within the cell. By the forces that set off that motion, the phonons' mean energy is 54 meV, and so the Huang–Rhys factor is 25. That makes the band 0.64 eV wide at half its height in the cold, and 0.72 eV at 300 K. The two states' parabolas cross 0.13 eV up, which is the classical barrier to capture without light. Any error in HSE06's gap passes into these energies. This capture is at the level (+4/+3), 2.19 eV above the valence-band top and 0.92 eV below the conduction-band bottom. That isn't among the levels above, since the state at a charge of +3 misses being stable by 0.12 eV where it comes nearest. In that state the electron traps itself. 50% of its orbital is on one Pt, with 23% in all on two O nearby. The Pt's 6 bonds to O, of 1.99 to 2.11 Å, lengthen by between 0.00 and 0.26 Å.", "Where Pt has a partly filled d or f shell, its levels are less sure, since r²SCAN misplaces such a shell. At a charge of +6 the correction for the cell's size is 2.2 eV. It takes the charge as a point, and hasn't been tested here at so high a charge, so what rests on that state is less sure than usual. The search stops at a charge of +6, though the defect may have more electrons to lose. So a level may be missing, and the formation energy too high where the Fermi level is low.", "These further numbers aren't settled. With a calculated band mass of 0.77 free-electron masses, a hydrogen-like model would bind the electron at a charge of +1 by roughly 0.051 eV.", "Whether a charge more negative than +2 is stable isn't known, since that turns on an energy that this method can't give.", "These numbers aren't settled, and are only for information. With the Fermi level at the valence-band top, the formation energy came out at 0.66 eV or less at a charge of +1 and 3.75 eV or less at 0. A bound isn't a run's energy, but that of the next charge with a weakly bound carrier added.", "With the Fermi level at the valence-band top, the formation energy is −4.35 eV at a charge of +3. By these runs that charge is never stable.", "With the Fermi level less than 1.63 eV above the valence-band top its energy is below zero, so it would form until it had pushed the Fermi level back.", "The size correction reaches 2.2 eV in the first supercell, so the energy at a charge of +6 and +5 is less sure. The level (+6/+5) lies inside r²SCAN's own valence band, and would leave the gap if it moved with that edge to HSE06's. The level (+5/+4) lies inside r²SCAN's own valence band, and would leave the gap if it moved with that edge to HSE06's. By this method, the last hole at a charge of +6 and +5 is bound hardly more deeply, if at all, than one that traps itself in the perfect crystal, which gains 0.39 eV with its self-interaction avoided. So it may belong or pass to the host, and those charges may not be stable. The charge +5 is stable by only 0.03 eV, which is within this method's error, so it may not be stable at all. In such a compound of W, HSE06's gap may be too wide as well as too narrow, and the levels' depths err with it. The edges' error also passes into the formation energies of charged states, and of those with a shallow or localised carrier.", "The chemical potentials rest on energies at 0 K in r²SCAN, by our DFT code, of the elements, the host and any competing phases, each relaxed within its symmetry and searched for lower magnetic states in small cells. Those phases were picked from lists of known and predicted crystals by earlier calculations and learned potentials' estimates, so one may have been missed. Unmeasured cells that seem to be only the host with a little of the guest weren't counted."], "on HSE06": ["Our DFT code then relaxed the perfect cell and six of the defect's structures in HSE06, on the same lattice. The perfect cell's atoms moved by up to 0.07 Å, which gained 0.30 eV, and the defect's structures were given the same moves beforehand. The valence-band top and the gap of 3.17 eV are HSE06's by our DFT code for the crystal's own cell, whose atoms were relaxed likewise, but on a k-mesh and with its symmetry kept. That widened the gap by 0.06 eV.", "The study in r²SCAN has these doubts. Whether a charge more negative than +2 is stable isn't known, since that turns on an energy that this method can't give. The hybrid started only from its structures, so a level beside a charge of +1 and 0 isn't settled here either.", "At each structure's end our DFT code searched for a lower electronic state, with the net spin free. The atoms were held in that search, so it can miss a state that is lower only once they have moved. For the states that count it found none more than 0.03 eV lower.", "With r²SCAN, VASP also relaxed the states that are stable or nearly so in a larger supercell, of 160 atoms whose images lie 13.9 Å apart, and corrected them likewise. That changed their energies by +0.58 eV at +6, +0.45 eV at +5, +0.12 eV at +4, +0.14 eV at +3 and −0.01 eV at +2. HSE06 wasn't run in that cell, and its energies at those charges are given the same changes. A still larger cell might move a level by up to as much again, either way. Any other charge takes the change of the nearest one that was repeated without a trapped carrier. Where its own electron is spread and not trapped, that state takes the change of the one without it.", "As the Fermi level rises through the gap, the defect's charge seems to go from +6 to +5, then +4, then +2, then +1, then 0. (+6/+5) lies 0.30 eV above the valence-band top and 2.86 eV below the conduction-band bottom. (+5/+4) lies 0.45 eV above the valence-band top and 2.71 eV below the conduction-band bottom. (+4/+2) lies 1.87 eV above the valence-band top and 1.29 eV below the conduction-band bottom. It takes more than one electron at once (negative U), and there the charge +3 lies 0.61 eV higher. (+2/+1) isn't settled: at a charge of +1, its electron might trap itself in so polar a crystal, and no distortion that would trap it was calculated. (+1/0) isn't settled: at a charge of +1, its electron might trap itself in so polar a crystal, and no distortion that would trap it was calculated. It isn't known whether the defect can turn negative.", "Counting from the valence-band top, the study from r²SCAN's energies, in HSE06's gap of 3.10 eV on r²SCAN's structure, has (+6/+5) at 0.46 eV; (+5/+4) at 0.51 eV; (+4/+2) at 2.07 eV; (+2/+1) not settled; (+1/0) not settled. Not all of that study's levels are settled.", "At a charge of +4, it has 6 O at 1.96 to 2.11 Å. At a charge of +5, with one unpaired electron and 71% of the atoms' spin on one O, it has 6 O at 1.95 to 2.11 Å. At a charge of +6, with two unpaired electrons and 71% of the atoms' spin on two O, it has 6 O at 1.95 to 2.06 Å. At a charge of +2, it has 4 O at 1.97 to 2.02 Å.", "The defect's own relaxation in HSE06 gained 0.30 eV at +6, 0.19 eV at +5, 0.17 eV at +4, 0.09 eV at +3 and 0.07 eV at +2.", "At a charge of +5 the defect can capture an electron from the conduction-band bottom, which frees 2.71 eV. The atoms then move, by 10.3 amu^½ Å in mass-weighted distance, and give 0.98 eV to phonons, so the emission peaks at 1.73 eV. Of that relaxation, 0.08 eV is the correction for the cell's size, mostly for the ions' polarisation beyond it. The motion and its forces are only those within the cell. By the forces that set off that motion, the phonons' mean energy is 47 meV. That makes the band 0.50 eV wide at half its height in the cold, and 0.59 eV at 300 K. The two states' parabolas cross 0.77 eV up, which is the classical barrier to capture without light. Any error in HSE06's gap passes into these energies. Stiff modes rule the phonons' mean energy, and far softer ones the atoms' motion, so that Huang–Rhys factor can't be trusted. This isn't the light of a transition within Pt's own d or f shells, which wasn't calculated. This hybrid's light, as it's calculated here, wasn't checked against measurement.", "Where Pt has a partly filled d or f shell, its levels are less sure, since its starting structures and spins come from semilocal functionals, and a hybrid too can misplace such a shell. At a charge of +6 the correction for the cell's size is −0.4 eV. It takes the charge as a point, and hasn't been tested here at so high a charge, so what rests on that state is less sure than usual. The search stops at a charge of +6, though the defect may have more electrons to lose. So a level may be missing where the Fermi level is low.", "The charge +5 is stable by only 0.08 eV, which is within this method's error, so it may not be stable at all. In the study in r²SCAN, the last hole at a charge of +6 and +5 is bound hardly more deeply, if at all, than one that traps itself in the perfect crystal, which gains 0.39 eV with its self-interaction avoided. So it may belong or pass to the host, and those charges may not be stable. In such a compound of W, HSE06's gap may be too wide as well as too narrow, and the levels' depths err with it.", "The search can miss holes that are trapped on separate anions, and the hybrid was given a further start for them only where its notes say so, on one choice of atoms. So a state with several holes may lie lower than any here, by some tenths of an eV or more, which would move or add levels on the valence band's side."], "on DD-RSH-CAM": ["Our DFT code then relaxed the perfect cell and six of the defect's structures in DD-RSH-CAM, on the same lattice. The perfect cell's atoms moved by up to 0.16 Å, which gained 1.24 eV, and the defect's structures were given the same moves beforehand. The valence-band top and the gap of 3.86 eV are DD-RSH-CAM's by our DFT code for the crystal's own cell, whose atoms were relaxed likewise, but on a k-mesh and with its symmetry kept. That narrowed the gap by 0.04 eV. DD-RSH-CAM's share of exact exchange falls from 100% at short range to 19% at long range, which is the inverse of the crystal's electronic permittivity, and is half way between at 0.4 Å. Where a band edge is made of d levels whose shell isn't full, DD-RSH-CAM's gap can be far too wide: by 1 to 3 eV in the monoxides from MnO to NiO (Liu et al., 2020, J. Phys.: Condens. Matter 32, 015502). In our tests it is 0.7 eV too wide in TiO₂, whose shell is empty, and in LiCoO₂, whose cobalt has no moment, it is 6.5 eV where HSE06 gives 4.2.", "The study in r²SCAN has these doubts. Whether a charge more negative than +2 is stable isn't known, since that turns on an energy that this method can't give. The hybrid started only from its structures, so a level beside a charge of +1 and 0 isn't settled here either.", "At each structure's end our DFT code searched for a lower electronic state, with the net spin free. The atoms were held in that search, so it can miss a state that is lower only once they have moved. For the states that count it found none more than 0.03 eV lower.", "With r²SCAN, VASP also relaxed the states that are stable or nearly so in a larger supercell, of 160 atoms whose images lie 13.9 Å apart, and corrected them likewise. That changed their energies by +0.58 eV at +6, +0.45 eV at +5, +0.12 eV at +4, +0.14 eV at +3 and −0.01 eV at +2. DD-RSH-CAM wasn't run in that cell, and its energies at those charges are given the same changes. A still larger cell might move a level by up to as much again, either way. Any other charge takes the change of the nearest one that was repeated without a trapped carrier. Where its own electron is spread and not trapped, that state takes the change of the one without it.", "As the Fermi level rises through the gap, the defect's charge seems to go from +6 to +5, then +4, then +2, then +1, then 0. (+6/+5) lies 0.95 eV above the valence-band top and 2.91 eV below the conduction-band bottom. (+5/+4) lies 1.22 eV above the valence-band top and 2.64 eV below the conduction-band bottom. (+4/+2) lies 2.16 eV above the valence-band top and 1.70 eV below the conduction-band bottom. It takes more than one electron at once (negative U), and there the charge +3 lies 0.65 eV higher. (+2/+1) isn't settled: at a charge of +1, its electron might trap itself in so polar a crystal, and no distortion that would trap it was calculated. (+1/0) isn't settled: at a charge of +1, its electron might trap itself in so polar a crystal, and no distortion that would trap it was calculated. It isn't known whether the defect can turn negative.", "Counting from the valence-band top, the study from r²SCAN's energies, in HSE06's gap of 3.1 eV, has (+6/+5) at 0.46 eV; (+5/+4) at 0.51 eV; (+4/+2) at 2.07 eV; (+2/+1) not settled; (+1/0) not settled. That puts (+6/+5) 2.65 eV, (+5/+4) 2.59 eV and (+4/+2) 1.03 eV below HSE06's conduction-band bottom. Not all of that study's levels are settled.", "At a charge of +4, it has 6 O at 1.94 to 2.13 Å. At a charge of +5, with one unpaired electron and 82% of the atoms' spin on one O, it has 6 O at 1.94 to 2.12 Å. At a charge of +6, with two unpaired electrons and 81% of the atoms' spin on two O, it has 6 O at 1.92 to 2.05 Å. At a charge of +2, it has 4 O at 1.98 Å.", "The defect's own relaxation in DD-RSH-CAM gained 0.78 eV at +6, 0.62 eV at +5, 0.51 eV at +4, 0.30 eV at +3 and 0.32 eV at +2.", "At a charge of +5 the defect can capture an electron from the conduction-band bottom, which frees 2.64 eV. The atoms then move, by 10.5 amu^½ Å in mass-weighted distance, and give 1.18 eV to phonons, so the emission peaks at 1.46 eV. Of that relaxation, 0.11 eV is the correction for the cell's size, mostly for the ions' polarisation beyond it. The motion and its forces are only those within the cell. By the forces that set off that motion, the phonons' mean energy is 47 meV. That makes the band 0.56 eV wide at half its height in the cold, and 0.65 eV at 300 K. The two states' parabolas cross 0.45 eV up, which is the classical barrier to capture without light. Any error in DD-RSH-CAM's gap passes into these energies. Stiff modes rule the phonons' mean energy, and far softer ones the atoms' motion, so that Huang–Rhys factor can't be trusted. This isn't the light of a transition within Pt's own d or f shells, which wasn't calculated. This hybrid's light, as it's calculated here, wasn't checked against measurement.", "Where Pt has a partly filled d or f shell, its levels are less sure, since its starting structures and spins come from semilocal functionals, and a hybrid too can misplace such a shell. At a charge of +6 the correction for the cell's size is −0.4 eV. It takes the charge as a point, and hasn't been tested here at so high a charge, so what rests on that state is less sure than usual. The search stops at a charge of +6, though the defect may have more electrons to lose. So a level may be missing where the Fermi level is low.", "In the study in r²SCAN, the last hole at a charge of +6 and +5 is bound hardly more deeply, if at all, than one that traps itself in the perfect crystal, which gains 0.39 eV with its self-interaction avoided. So it may belong or pass to the host, and those charges may not be stable.", "The search can miss holes that are trapped on separate anions, and the hybrid was given a further start for them only where its notes say so, on one choice of atoms. So a state with several holes may lie lower than any here, by some tenths of an eV or more, which would move or add levels on the valence band's side."]}, "run_times": ["HSE06 single point, with a search for lower states, in our DFT code, 2 runs (64 to 65 atoms): 198 to 390 s each on 8 vCPUs (AMD EPYC).", "HSE06 relaxation, with a search for lower states, in our DFT code, 9 runs (64 to 65 atoms): 168 to 1,147 s each on 8 vCPUs (AMD EPYC, Intel Xeon).", "HSE06 band edges of the host in our DFT code (16 atoms): 20 s on 16 vCPUs (AMD EPYC).", "HSE06 relaxation of the host's own cell in our DFT code (16 atoms): 77 s on 8 vCPUs (AMD EPYC).", "HSE06 band edges of the host in our DFT code (16 atoms): 58 s on 8 vCPUs (Intel Xeon).", "DD-RSH-CAM single point, with a search for lower states, in our DFT code, 2 runs (64 to 65 atoms): 321 to 540 s each on 8 vCPUs (AMD EPYC, Intel Xeon).", "DD-RSH-CAM relaxation, with a search for lower states, in our DFT code, 9 runs (64 to 65 atoms): 377 to 1,828 s each on 8 vCPUs (AMD EPYC, Intel Xeon).", "DD-RSH-CAM band edges of the host in our DFT code (16 atoms): 30 s on 16 vCPUs (AMD EPYC).", "DD-RSH-CAM relaxation of the host's own cell in our DFT code (16 atoms): 395 s on 8 vCPUs (Intel Xeon).", "DD-RSH-CAM band edges of the host in our DFT code (16 atoms): 154 s on 8 vCPUs (Intel Xeon).", "HSE06 single point of a reference in our DFT code (1 atoms): 17 s on 8 vCPUs (AMD EPYC).", "r²SCAN single point, with a search for lower states, in our DFT code, 5 runs (64 to 65 atoms): 43 to 336 s each on 8 vCPUs (AMD EPYC, Intel Xeon).", "r²SCAN single point of a reference in our DFT code (1 atoms): 3 s on 8 vCPUs (AMD EPYC).", "G₀W₀ of the host in our DFT code (16 atoms): 18 s on 16 vCPUs (AMD EPYC).", "G₀W₀ of a doped supercell in our DFT code (65 atoms): 64 s on 16 vCPUs (Intel Xeon)."]}